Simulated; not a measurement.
{"step": "CH2* → CH* + H*", "face": "C54-TiSi₂(111)", "about": "Part of a network of reactions for the thermal atomic layer deposition of TiSi2 on itself. The slab was cut from the crystal at rev-vdW-DF2's lattice (a = 4.805, b = 8.267, c = 8.541 Å), and is 6.9 Å thick, with its lowest 42% of atoms held and Si outermost. In rev-vdW-DF2 it had the lowest surface energy of 26 endings of 9 low-index faces that aren't polar, each in its smallest cell, at chemical potentials midway between those of the film's equilibria with its two neighbouring solids. In rev-vdW-DF2's tests of this slab with Cl, CO and an adatom, a finer k-mesh than the energies' moved an energy of adsorption by up to 0.01 eV (1.1%), a wider cell (where the site was the same) by 0.006 eV (0.5%), and more held layers by 0.04 eV (3.5%), where the percentages are of those energies' mean size. The film is taken to be this form of the crystal, though it may grow in another, or be amorphous.", "method": "Plane-wave PAW DFT in our DFT code. rev-vdW-DF2 made the structures and vibrations, from starts that learned potentials proposed, and r²SCAN+rVV10, optB88-vdW and RPBE are single points on those structures. optB88-vdW is close kin to rev-vdW-DF2, so their agreement shows little, and RPBE has no dispersion, so it binds large fragments too weakly. A star marks what is adsorbed. Each fragment is alone in its cell on a clean face, where a film that grows is crowded and rough. Energies are electronic, with no zero-point energy unless they say so. The slab is Ti24Si48, with its lowest 30 atoms held, in a cell of 1.36 nm² by 22.5 Å, with a dipole correction. Its k-mesh is 2×2 shifted for structures and 3×3 for energies, which are extrapolated from a Gaussian smearing of 0.2 eV. Each energy had a search for lower electronic states. rev-vdW-DF2's also tested for a magnet, and the other methods have spin only where it found one. Wavenumbers are with the slab held still, so by the reduced mass the stretch of a bond to one of its atoms is too low, by up to about half where that atom is much the lighter. Reactants and products are each at their lowest found, and apart, from runs that aren't among those timed here. Atoms count as bonded within 1.22 times the sum of their covalent radii plus 0.1 Å, and hollows of different stacking aren't told apart.", "search": "The learned potential PET-MAD began 18 scans and 40 guesses with the bonds half made, and refined the lowest, which it also tried at 24 other places. Another learned potential climbed from 32 copies of the lowest tops. DFT tried 2 of the lowest paths, and a lower one may exist. Moves between sites and conformers are taken to be faster than the step. One calculator jumped between all these structures, which is the likely cause of any warning on its trajectory's energy.", "known_errors": ["Against 15 barriers of small molecules on Ru, Rh, Ir and NiAl, derived from measurements (three are those of functionals that match molecular beams, one of them RPBE), the mean absolute error was 0.41 eV (46% of the mean size) in rev-vdW-DF2, 0.50 (55%) in r²SCAN+rVV10, 0.35 (39%) in optB88-vdW and 0.16 (18%) in RPBE. On average rev-vdW-DF2 put the 7 from the gas 0.56 eV (77%) too low, the 5 splittings on the surface 0.29 eV (31%) too low and the 3 recombinations 0.28 eV (22%) too high. In rev-vdW-DF2, 29 differences between them of over 0.2 eV (0.87 on average) were 58% off, and 86% had the right sign. So rev-vdW-DF2 missed our pass mark (0.2 eV and 25%, with differences under 50% off and 85% right in sign). RPBE met it. Trends between faces are barely tested. No measured case had a halogen, a precursor or a large ligand, or was on Mo or a silicide.", "A random 162 steps were searched again on PET-MAD alone, about three times as hard and from another seed. In rev-vdW-DF2 its top was over 0.1 eV lower (about 14% of a typical barrier) in 24, and that much higher in 11. Only 10 of the lower ones were converged saddles that lead to the products, and those were at most 0.5 eV lower.", "As a test of the program alone, VASP made r²SCAN+rVV10 single points on the same structures for 1099 steps of smaller fragments without spin. Its barriers differed from our DFT code's by a mean 0.004 eV (0.6% of their mean size), and by at most 0.03."], "outcome": "The top is a saddle that was converged on DFT's forces, with a negative curvature along its mode. DFT relaxations from its two sides gave the structures before and after it. Those could stop at 0.05 eV/Å, so either may be a shelf and no true minimum.", "top_above_the_reactants_eV": {"rev-vdW-DF2": 0.64, "r²SCAN+rVV10": 0.68, "optB88-vdW": 0.68, "RPBE": 0.67, "range": "0.04 eV, 6% of their mean size (0.04 eV without RPBE)"}, "reaction_energy_eV": {"rev-vdW-DF2": -0.03, "r²SCAN+rVV10": -0.03, "optB88-vdW": -0.02, "RPBE": 0.08, "range": "0.11 eV, of values near zero (0.01 eV without RPBE)", "signs": "too near zero to tell"}, "rates": {"about": "By transition-state theory, at kT/h over the highest in free energy of the top and the two sides, with no tunnelling, diffusion or count of equivalent paths. Where two fragments meet, a constant is per site, and is to be multiplied by both coverages. The adsorbate's atoms vibrate harmonically on a rigid slab, with imaginary modes and those under 50 cm⁻¹ raised to that, which understates the entropy of what is loosely bound.", "°C": [200, 300, 400], "forward": {"rev-vdW-DF2_zero_point_change_to_the_top_eV": -0.13, "rev-vdW-DF2_prefactor_over_the_top_at_300_°C_per_s": "8.1e+12", "log10_rate_constant_per_s": {"rev-vdW-DF2": [7.4, 8.4, 9.1], "r²SCAN+rVV10": [7.0, 8.0, 8.8], "optB88-vdW": [7.0, 8.1, 8.9], "RPBE": [7.2, 8.2, 9.0], "range": [0.4, 0.4, 0.3], "range_without_RPBE": [0.4, 0.4, 0.3]}}, "backward": {"rev-vdW-DF2_zero_point_change_to_the_top_eV": -0.03, "rev-vdW-DF2_prefactor_over_the_top_at_300_°C_per_s": "7.5e+12", "log10_rate_constant_per_s": {"rev-vdW-DF2": [5.9, 7.2, 8.0], "r²SCAN+rVV10": [5.4, 6.8, 7.7], "optB88-vdW": [5.7, 7.0, 7.9], "RPBE": [6.8, 7.9, 8.7], "range": [1.4, 1.1, 1.0], "range_without_RPBE": [0.5, 0.4, 0.3]}}}, "in_rev-vdW-DF2": {"apart": {"CH2*": "C to 2 Si and 1 Ti; H to 1 Ti", "CH*": "C to 2 Si and 2 Ti", "H*": "H to 1 Si and 1 Ti"}, "along_the_path": {"before": {"eV_against_the_top_on_the_structures_mesh": -0.64, "parting_C1–H3_Å": 1.13, "bonded": "C to 2 Si and 1 Ti; H to 1 Ti"}, "top": {"eV_against_the_top_on_the_structures_mesh": 0.0, "parting_C1–H3_Å": 1.67, "bonded": "C to 2 Si and 1 Ti; H to 1 Si and 1 Ti"}, "after": {"eV_against_the_top_on_the_structures_mesh": -0.17, "parting_C1–H3_Å": 2.28, "bonded": "C to 2 Si and 1 Ti; H to 1 Si and 1 Ti"}}, "at_the_top": {"bonds_to_the_slab_Å": {"C1–Si(s)": [1.86, 1.91], "C1–Ti(s)": [2.2], "H3–Ti(s)": [1.82], "H3–Si(s)": [1.89]}, "own_bonds_Å": {"C1–H2": 1.09}, "bader_charge_e": -1.77, "bader_charges_e": {"C1": -1.66, "H2": 0.07, "H3": -0.19}, "work_function_eV": {"clean": 4.68, "with_it": 4.51}, "d_band_centre_of_the_bonded_atoms_when_clean_eV": 1.13, "largest_move_of_a_slab_atom_Å": 0.36, "wavenumbers_cm-1": "972i 349 498 609 641 747 866 1518 3055", "structure_Å": "C1 0.00 0.00 0.74; H2 -0.26 0.04 1.80; H3 -0.60 -1.55 0.68; Ti(s) 0.12 -1.36 -0.98; Si(s) -1.01 0.95 -0.56; Si(s) 1.63 0.66 0.13; Si(s) -1.46 -3.08 -0.01"}}, "run_times": ["a search for a fragment's poses with the learned potential PET-MAD (75 atoms): 126 s on 16 vCPUs (AMD EPYC).", "a search for a step's saddles with the learned potential PET-MAD (75 atoms): 792 s on 16 vCPUs (AMD EPYC).", "rev-vdW-DF2 search for a saddle and its ends in our DFT code, with the learned potential PET-MAD choosing the steps (75 atoms): 449 s on 16 vCPUs (AMD EPYC).", "rev-vdW-DF2 relaxation of a slab in our DFT code (72 atoms): 25 s on 16 vCPUs (AMD EPYC).", "rev-vdW-DF2 single point on a slab in our DFT code, with a search for lower electronic states, 3 runs (72 to 75 atoms): 15 to 249 s each on 16 vCPUs (AMD EPYC).", "r²SCAN+rVV10 single point on a slab in our DFT code, with a search for lower electronic states, 2 runs (72 to 75 atoms): 68 to 116 s each on 16 vCPUs (AMD EPYC).", "optB88-vdW single point on a slab in our DFT code, with a search for lower electronic states, 2 runs (72 to 75 atoms): 23 to 47 s each on 16 vCPUs (AMD EPYC).", "RPBE single point on a slab in our DFT code, with a search for lower electronic states, 2 runs (72 to 75 atoms): 31 to 34 s each on 16 vCPUs (AMD EPYC).", "searches for saddles and their ends with a learned potential, and not DFT (75 atoms): 5 s on one shared H100.", "rev-vdW-DF2 force constants of an adsorbate by finite differences in our DFT code (75 atoms): 231 s on 16 vCPUs (AMD EPYC)."]}